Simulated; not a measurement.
{"formula": "GaSb", "space_group": "F-43m", "property": "point defect", "of": {"defect": "interstitial Ga"}, "method": {"name": "r²SCAN+rVV10 supercell at one k-point, searched from several starting structures in PBEsol, corrected for its size, and set against HSE06's band edges, with the energies of the states that are stable or nearly so from a larger supercell of 128 atoms", "program": "VASP 6.6.1, with our DFT code for the band edges and the permittivity, and pydefect 0.10.1 for the correction", "known_error": "This sort of defect wasn't checked systematically, but donors' levels deeper than 0.1 eV were 0.4 eV from measured ones on average, and anion vacancies' 0.6 eV; formation energies were 0.5 eV off for Schottky and Frenkel pairs, nearly all in halides, and a like calculation of neutral oxygen vacancies was 0.8 eV off; those tests had no larger supercell."}, "notes": ["Only the nearest neighbours are listed, so longer bonds may be left out.", "The remaining notes are on the crystal's structure and ground state.", "Without spin–orbit coupling, a narrow gap in r²SCAN+rVV10 of a compound of Sb, Te, Hg or Tl can be too wide as well as too narrow.", "With spin–orbit coupling a gap in r²SCAN+rVV10 is usually too narrow, so it needn't be nearer the real one than the gap without."], "caution": "Some of these results are doubtful; see the notes after them.", "structure": {"cell": {"a": 6.104}, "sites": [["Ga", "4a", 0, 0, 0], ["Sb", "4c", 0.25, 0.25, 0.25]], "relaxed_in": "r²SCAN+rVV10", "starting_structure": "a calculated one from the Materials Project"}, "values": {"host_band_gap_eV": 0.87, "stable_charges": [1, 0], "transition_levels": [{"charges": "+1/0", "above_valence_band_eV": 0.87, "below_conduction_band_eV": 0.0, "kind": "shallow donor"}], "formation_energy_with_fermi_level_at_valence_band_top_eV": {"+1": 1.32, "0": 2.19}, "formation_energy_with_fermi_level_in_mid_gap_eV": 1.76, "growth_for_these_energies": {"favours_the_defect": "most", "chemical_potentials_from_elements_at_0_K_eV": {"Ga": 0.0}, "in_equilibrium_with": ["elemental Ga"]}, "opposite_growth": {"chemical_potentials_from_elements_at_0_K_eV": {"Ga": -0.41}, "in_equilibrium_with": ["elemental Sb"], "adds_to_formation_energy_eV": 0.41}}, "ground_state": {"method": "r²SCAN+rVV10", "program": "our DFT code", "energy_above_hull_meV_per_atom": 0, "magnetic_order": "none"}, "notes_on_the_results": {"notes": ["Charges from +3 to −1 were calculated, in a supercell of 54 atoms whose images lie 12.9 Å apart. There, at one mean-value k-point, away from Γ, VASP relaxed eleven defect structures with PBEsol, and then, with r²SCAN+rVV10, the best at each charge that the defect held. A relaxation stops, often at its first step in the second functional, once it is predicted to gain under 4 meV more in the first or 8 meV in the second, and that gain is counted. One that runs out of steps may have up to 50 meV left. The size correction (after Kumagai and Oba) uses a static permittivity of 16.2. Across a direct gap of only 0.52 eV that permittivity may be too large, and so the correction too small.", "Aligned by the mean electrostatic potential, HSE06's valence-band top lies 0.14 eV below r²SCAN+rVV10's, and its conduction-band bottom 0.23 eV above r²SCAN+rVV10's, whose gap is 0.50 eV with the supercell's settings. These values leave out spin–orbit coupling, which narrows the ground state's gap by 0.22 eV. Unless it is said below, a deep level stays put while those edges move, so its depth changes by that edge's shift.", "With r²SCAN+rVV10, VASP also relaxed the states that are stable or nearly so in a larger supercell, of 128 atoms whose images lie 17.3 Å apart, and corrected them likewise. That changed their energies by +0.01 eV at +1. The results include those changes, while the structures and any other state's energy are the first cell's. Counting from the valence-band top, the first cell alone gave (+1/0) shallow, under 0.01 eV from the conduction-band bottom by a hydrogen-like model.", "The level (+1/0) is shallow: no deeper state of its electron was found by a search that began in PBEsol, and a hydrogen-like model with a calculated band mass of 0.056 free-electron masses binds it by under 0.01 eV.", "At a charge of +1, it has 4 Ga at 2.73 to 2.79 Å and 6 Sb at 3.05 to 3.12 Å.", "With the Fermi level at the valence-band top, the formation energy is 4.11 eV at a charge of −1. By these runs that charge is never stable, and in a larger cell the defect may not keep it."]}, "run_times": {"this_property": ["Our DFT code, r²SCAN single point, 2 runs (2 atoms): 3 s (6×6×6 k-mesh) and 4 s (9×9×9 k-mesh) on 4 vCPUs (AMD EPYC).", "Our DFT code, r²SCAN single point with band energies, 3 runs (2 atoms, 7×7×7 k-mesh): from 3 s (bands at 9 k-points) to 5 s (bands at 83 k-points) on 4 vCPUs (AMD EPYC), summing to 12 s.", "Our DFT code, HSE06 single point with band energies (2 atoms, 7×7×7 k-mesh, bands at 3 k-points): 19 s on 16 vCPUs (AMD EPYC).", "Our DFT code, r²SCAN DFPT Γ-point phonons, permittivity and Born charges with their ground state (2 atoms, 9×9×9 k-mesh, 9×9×9 k-mesh for the density and further k-points of its own for the field's response): 13 s on 4 vCPUs (AMD EPYC).", "pydefect, finite-size charge corrections, 13 runs: 2 to 3 s each on 4 vCPUs, summing to 27 s.", "Its runs, timed or not, include those on the perfect crystal, and any on an element, but not those behind its hull of competing phases."]}}